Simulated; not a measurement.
{"formula": "BaHfS3", "space_group": "Pnma", "property": "electronic permittivity and Born charges", "method": {"name": "HSE06 perturbation theory, with the ions held, on the structure from r²SCAN", "program": "dft", "known_error": "In our tests of HSE06 on 19 crystals without moments, the electronic permittivity was typically 2% from the measured one, and at worst 35% too low."}, "notes": ["The indices and the reflectance, at normal incidence, hold well below the gap and above the vibrations, and the polarisability is by Clausius and Mossotti's relation. A single permittivity is a mean over directions, and the single index and the reflectance follow from the mean electronic permittivity. The principal indices are listed lowest first, and the birefringence is their spread.", "Tensors have x along a and y in the plane of a and b, and a Born tensor is that of the atom at its site's listed position, with a row for each direction of the field. An element's sites are numbered in the structure's order.", "The structure's stability wasn't tested in HSE06.", "The values leave out spin–orbit coupling.", "The remaining notes are on the crystal's structure and ground state.", "A crystal with this formula and space group has been made, but this one began from another, predicted structure, and needn't have the same arrangement of atoms.", "The gap in r²SCAN is typically 20 to 30% too narrow, by our tests."], "caution": "Some of these results are doubtful; see the notes after them.", "values": {"electronic_permittivity": 5.95, "refractive_index": 2.44, "principal_refractive_indices": [2.378, 2.379, 2.558], "birefringence": 0.181, "reflectance_below_the_gap": 0.175, "electronic_polarisability_Å3_per_formula_unit": 18.2, "electronic_permittivity_tensor": [[5.65, 0, 0], [0, 6.54, 0], [0, 0, 5.66]], "born_charges_e": [{"site": "Ba", "mean": 2.85, "tensor": [[3.13, 0, -0.16], [0, 2.28, 0], [0.48, 0, 3.15]]}, {"site": "Hf", "mean": 4.79, "tensor": [[3.85, 0, 0.88], [0, 6.54, 0], [0.89, 0, 3.98]]}, {"site": "S1", "mean": -2.46, "tensor": [[-2.46, 0, -0.47], [0, -1.83, 0], [-0.55, 0, -3.1]]}, {"site": "S2", "mean": -2.65, "tensor": [[-2.24, 0, -0.68], [0, -3.86, 0], [-0.53, 0, -1.85]]}, {"site": "S3", "mean": -2.53, "tensor": [[-2.28, 0, -0.39], [0, -3.14, 0], [-0.4, 0, -2.17]]}]}, "structure": {"cell": {"a": 8.785, "b": 3.864, "c": 14.423}, "sites": [["Ba", "4c", 0.0638, 0.25, 0.1751], ["Hf", "4c", 0.3364, 0.25, 0.9418], ["S", "4c", 0.2185, 0.25, 0.7897], ["S", "4c", 0.3269, 0.25, 0.5049], ["S", "4c", 0.4793, 0.25, 0.1022]], "relaxed_in": "r²SCAN", "starting_structure": "a calculated one from the Materials Project"}, "ground_state": {"method": "r²SCAN", "program": "dft", "energy_above_hull_meV_per_atom": 0, "magnetic_order": "none"}, "notes_on_the_results": {"notes": ["Those differ slightly, which adds to the error of any difference between the runs, and can by itself fail a check.", "The field's k-mesh was a little too coarse. So HSE06's response is corrected by two thirds of the change that r²SCAN shows from that mesh to a converged one, since HSE06's electronic permittivity changed by about that share in our tests. Uncorrected, the mean electronic permittivity is 5.86.", "Where the gap without exact exchange is narrow or closed, as it is here, HSE06's electronic permittivity can be far off."]}, "run_times": {"this_property": ["HSE06 single point (20 atoms, 16 k-points): 21 s on 16 vCPUs (Intel Xeon).", "HSE06 DFPT permittivity and Born charges with their ground state (20 atoms, 16 k-points): 36 min on 32 vCPUs (Intel Xeon).", "r²SCAN DFPT permittivity and Born charges with their ground state (20 atoms, 16 k-points): 3.4 min on 16 vCPUs (Intel Xeon).", "r²SCAN DFPT permittivity and Born charges with their ground state (20 atoms, 48 k-points, further k-points of its own for the field's response): 4.4 min on 16 vCPUs (Intel Xeon).", "Together these used 21 vCPU-hours."]}}